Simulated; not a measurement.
{"formula": "Ag2Ga2Te3Se", "space_group": "C2", "property": "piezoelectric response", "method": {"name": "r²SCAN+rVV10, from the Berry phases and stresses of strained cells, the Born charges and the vibrations at Γ, at 0 K, with the response to a field in r²SCAN", "program": "dft", "known_error": "In our tests of r²SCAN on three crystals like wurtzite, d₃₃ was 2 to 20% from the measured one, and a soft crystal's coefficients, or those whose electrons' and atoms' parts largely cancel, can be much further off."}, "notes": ["The coefficients are the independent ones of one domain, in Voigt's notation, with x along a and y in the plane of a and b. e is for a held strain, and d for a free crystal.", "The values leave out spin–orbit coupling.", "The remaining notes are on the crystal's structure and ground state.", "r²SCAN+rVV10 puts Cu's and Ag's filled d levels too high, so such a compound's gap is typically 0.6 to 1.1 eV too narrow, and can close.", "With spin–orbit coupling a gap in r²SCAN+rVV10 is usually too narrow, so it needn't be nearer the real one than the gap without."], "caution": "Some of these results are doubtful; see the notes after them.", "structure": {"cell": {"a": 13.203, "b": 6.286, "c": 6.202, "beta": 117.03}, "sites": [["Ag", "4c", 0.1178, 0, 0.857], ["Ga", "4c", 0.1218, 0.478, 0.3823], ["Te", "2a", 0, 0.712, 0], ["Te", "4c", 0.2499, 0.7346, 0.7343], ["Se", "2b", 0, 0.2667, 0.5]], "relaxed_in": "r²SCAN+rVV10", "starting_structure": "a calculated one from the Open Quantum Materials Database"}, "values": {"largest_longitudinal_e_C_per_m2": null, "largest_longitudinal_d_pC_per_N": null, "largest_shear_d_pC_per_N": null, "size_of_hydrostatic_d_pC_per_N": null, "largest_longitudinal_g_mV_m_per_N": null, "largest_thickness_coupling_k2_percent": null, "largest_shear_thickness_coupling_k2_percent": null, "largest_clamped_film_e31f_C_per_m2": null, "largest_harvesting_figure_GPa": null, "e_C_per_m2": null, "d_pC_per_N": null}, "ground_state": {"method": "r²SCAN+rVV10", "program": "dft", "energy_above_hull_meV_per_atom": 9, "magnetic_order": "none"}, "notes_on_the_results": {"notes": ["The numbers that follow are only as calculated, and are too unsure to count as results. The response to a field didn't converge with the k-points. The DFT code puts the error of ε∞ at 0.91.", "Piezoelectric stress coefficients, with x along a and y in the plane of a and b: e₁₄ = −0.09, e₁₆ = −0.03, e₂₁ = −0.11, e₂₂ = −0.03, e₂₃ = 0.12, e₂₅ = 0.06, e₃₄ = 0.05 and e₃₆ = 0.08 C/m². Strain coefficients, for a free crystal, as calculated but too unsure to count: d₁₄ = −4.3, d₁₆ = −1.6, d₂₁ = −2.5, d₂₂ = −1.0, d₂₃ = 3.5, d₂₅ = 1.5, d₃₄ = 2.2 and d₃₆ = 3.5 pC/N.", "Elastic constants, with the atoms free and no field: C₁₁ = 72.5, C₁₂ = 44.4, C₁₃ = 36.1, C₂₂ = 69.6, C₂₃ = 44.9, C₃₃ = 73.1, C₄₄ = 22.4, C₅₅ = 14.6, C₆₆ = 24.7, C₁₅ = −7.4, C₂₅ = 1.2, C₃₅ = 4.8 and C₄₆ = −1.4 GPa.", "The longitudinal e is largest in size along (x, y, z) = (0.10, 0.55, 0.83), at +0.08 C/m². Of that, −0.62 comes from the electrons with the atoms held, and +0.70 from the atoms' shifts.", "A plate's most nearly longitudinal thickness vibration has a coupling k² of up to 0.1%, with the plate's normal along (x, y, z) = (0.06, 0.54, 0.84). Along it, the static permittivity with the cell held is 11.8, and the stiffness against stretching is 80 GPa. A shear thickness vibration's k² is up to 0.7%, with the normal along (x, y, z) = (−0.45, 0.70, 0.56).", "In a film that its substrate holds in the plane, the transverse coefficient e₃₁,f, which is the charge on its faces for a stretch in the plane, is up to 0.15 C/m² in size, with the film's normal along (x, y, z) = (0.86, 0.51, 0.00). The harvesting figure e₃₁,f²/ε is up to 0.2 GPa, with the normal along (x, y, z) = (0.86, 0.52, 0.00), where the film's relative permittivity is 11.8.", "In size, the largest longitudinal d is 2.0 pC/N, along (x, y, z) = (0.03, 0.53, 0.85). The largest voltage coefficient g of a plate with electrodes on its faces, which is d over the free crystal's permittivity, both along its normal, is 19.3 mV m/N, along (x, y, z) = (0.03, 0.53, 0.85). The largest shear coefficient of any cut is 6.1 pC/N in size, with the field along b, and the shear in the plane normal to the field. The hydrostatic coefficient, which is the polarisation that an equal pressure on all sides gives, is 0.1 pC/N in size. For a field along the polar axis, in whichever sense gives the larger result, the least of the three principal strain coefficients is −2.6 pC/N.", "The electrons' and the atoms' parts largely cancel, so e and the figures that follow from it are rough."]}, "run_times": {"this_property": ["r²SCAN+rVV10 finite-difference Γ-point phonons with their ground state (8 atoms, 180 k-points): 18 min on 16 vCPUs (Intel Xeon).", "r²SCAN DFPT permittivity and Born charges with their ground state (8 atoms, 180 k-points, 640-point k-mesh for the field's response in a reduced basis): 6.2 min on 16 vCPUs (AMD EPYC).", "r²SCAN DFPT permittivity and Born charges with their ground state (8 atoms, 720 k-points, 3,456-point k-mesh for the field's response in a reduced basis): 37 min on 32 vCPUs (Intel Xeon).", "r²SCAN+rVV10 single point with Berry-phase polarisation, 9 runs (8 atoms, 392 k-points): 64 s to 2.8 min each on 16 vCPUs, summing to 15 min.", "Together these used 30 vCPU-hours."]}}